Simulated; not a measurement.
{"material": "amorphous SiO₂/largely crystalline HfO₂ with an oxide layer of 75% Ge and 25% Pr", "family": "dipole layers between amorphous silica and largely crystalline hafnia", "design": {"dopant": "Ge", "codopant": "Pr", "share": 25}, "added_cations_1e14_per_cm2": {"Ge": 5.44, "Pr": 1.81}, "method": "Learned potentials made this structure. NEP89 quenched the two films, and PET-MAD relaxed them, and then, with every mass set to 25 u, melted the middle of the stack at 5000 K, held it at 3200 K for 4.5 ps, cooled it to 1400 K in 9 ps and then to 100 K, and relaxed it. r²SCAN in our DFT code at 500 eV (PAW, Γ point, dipole correction) then relaxed it for up to 12 steps, towards 0.12 eV/Å. Atoms tagged 0 stayed where the potentials put them, and those tagged 2 moved as one body. The undoped stacks' and crystalline oxides' values were calculated beforehand in our DFT code, with the same PAW files. A threshold shift is the vacuum step of a blank, which is the same stack with a layer of HfO₂, less this stack's. The learned potential is poor for open 4f shells, so it melted La in place of Pr, and only the DFT relaxation tells the two apart. There Pr is trivalent, with its 4f electrons held in the core, so their levels are left out of the gap.", "check_against_measurements": "This method missed its check: for six elements, differences between mean shifts were 0.32 V off, where 0.25 was allowed and predicting no change gives 0.44. That supports a large change's direction, and not its size. The other quantities are unchecked. No measured shift was compared for Ge. No measured shift was compared for Pr.", "limits": "There is no silicon channel, gate metal or fixed charge, and the layer was put at the interface by hand. The potentials have no explicit long-range electrostatics. PET-MAD's energies favour large dipoles more than r²SCAN's do, so it probably exaggerates differences between layers. The slab's free faces can set its gap. The melt's height is fixed by an assumed volume for each oxide, which the added thickness mostly repeats.", "note": "This is one small glass. Its step scatters from glass to glass by 0.6 to 1.2 V, depending on the layer, so only the mean of many is a prediction. A state's shares are as our DFT code divides it among the atoms, and another division would give other shares.", "caution": "Some of these results are doubtful; see the notes after them.", "zero_of_the_shifts": "The blank only adds HfO₂ to HfO₂, which should shift nothing, yet its vacuum step lies 0.26 ± 0.05 V from that of the stack with no layer, for an unknown cause. So the zero of these shifts is unsure by about that much, and those from the blank were mostly more negative than the measured ones. This layer's mean shift is negative from the blank and positive from the stack with no layer, so the calculation doesn't show which way it moves a threshold.", "threshold_shift_of_all_cells_V": {"mean": -0.194, "standard_error": 0.071, "cells": 126, "mean_from_the_stack_with_no_layer": 0.079}, "r2SCAN": {"vacuum_step_hafnia_less_silica_eV": -1.198, "slab_gap_eV": 3.923, "highest_filled_state_shares": {"Si": 0.0, "O": 0.96, "Hf": 0.03, "Ge": 0.0, "Pr": 0.01}, "lowest_empty_state_shares": {"Si": 0.02, "O": 0.48, "Hf": 0.42, "Ge": 0.07, "Pr": 0.0}, "threshold_shift_V": -0.407, "largest_force_left_eV_per_angstrom": 0.114, "dopants": {"Ge": {"effective_coordination_number": 4.25, "oxygen_bond_angstrom": 1.773, "share_of_its_oxygens_on_Si": 0.35, "share_of_its_oxygens_on_Hf": 0.57}, "Pr": {"effective_coordination_number": 4.61, "oxygen_bond_angstrom": 2.398, "share_of_its_oxygens_on_Si": 0.44, "share_of_its_oxygens_on_Hf": 0.67}}, "Si_O_Si_bridges": 39, "oxygens_on_one_Si": 17, "O_O_bonds": 0}, "structure_from_the_learned_potentials": {"cell_angstrom": [10.5, 10.5, 30.0], "elements": "Si Si O O Si O O Si O Si Si Si O O O O Si Si O O O O Si O O O O O Si O Si O O O O O Si O Si O Si O O O O O O O O O Si O Si Si Si Si O Si O O O O O Si Si O O O O O O Si O Hf O Hf O O O O O O O O O Hf O Hf Hf O O O O O O Hf Hf O Hf Hf O O O O O O Hf Hf O Hf Hf Hf O O Hf O Hf O O Hf O Hf O O Hf Hf O Hf O O O O O O Hf O O O O Hf O Hf O O Ge O O O O O O O O O Ge Ge O Ge O O Ge O Ge Pr O Pr O", "tags": "01100001000110100010110101011010010101101011100000010111000111101101010122212111112121121221121211112112222111212221222222221211222111221122111111111111111111111111111", "positions_angstrom": [[4.136, 7.156, 6.634], [7.707, 1.005, 14.953], [9.61, 4.946, 11.062], [8.192, 3.64, 8.952], [0.783, 10.255, 6.286], [3.46, 0.611, 9.318], [5.888, 6.121, 8.852], [3.185, 7.91, 11.744], [10.328, 5.417, 8.231], [1.398, 2.364, 6.779], [1.23, 7.497, 6.205], [5.423, 6.819, 14.572], [7.365, 9.925, 15.09], [1.045, 3.868, 6.355], [2.448, 3.071, 10.109], [9.166, 0.664, 9.151], [3.33, 0.616, 7.71], [4.938, 7.411, 9.249], [3.551, 9.029, 12.85], [4.761, 0.127, 7.171], [6.015, 3.451, 13.183], [4.506, 8.072, 15.164], [5.347, 4.935, 7.83], [4.515, 2.126, 11.427], [4.253, 4.158, 8.74], [2.022, 8.371, 10.756], [7.31, 9.97, 7.387], [1.811, 5.705, 9.641], [7.837, 8.435, 15.576], [4.71, 5.647, 6.515], [8.932, 3.642, 10.41], [0.608, 2.029, 8.16], [0.932, 1.259, 5.65], [0.92, 0.057, 9.722], [3.703, 7.352, 8.193], [4.069, 5.027, 10.944], [5.804, 9.42, 7.455], [3.508, 4.039, 13.178], [1.137, 0.634, 12.723], [8.168, 1.87, 7.005], [0.031, 1.38, 9.48], [9.794, 10.191, 6.882], [6.612, 1.941, 15.705], [7.671, 1.408, 13.389], [5.162, 6.353, 13.03], [0.265, 6.257, 5.762], [1.03, 7.616, 7.834], [5.348, 8.243, 6.387], [2.071, 10.156, 7.304], [5.714, 8.797, 8.959], [7.937, 3.423, 7.379], [10.194, 2.529, 10.548], [8.584, 0.428, 7.629], [3.219, 1.689, 10.549], [3.017, 4.594, 9.767], [3.921, 5.458, 12.472], [6.418, 3.913, 7.202], [10.377, 4.962, 6.668], [2.784, 7.264, 5.777], [4.438, 7.607, 10.77], [9.427, 8.296, 15.318], [6.964, 7.32, 14.739], [0.419, 1.92, 13.386], [0.256, 6.779, 8.999], [4.574, 2.768, 12.933], [2.261, 0.999, 11.663], [2.973, 2.084, 7.081], [10.048, 7.806, 10.024], [0.846, 8.879, 5.435], [0.096, 9.964, 12.173], [8.918, 4.305, 6.424], [7.562, 2.99, 12.968], [3.51, 0.304, 24.501], [10.13, 7.302, 23.038], [5.996, 2.053, 22.738], [2.146, 3.394, 17.903], [5.994, 5.552, 22.745], [7.582, 0.44, 19.818], [3.642, 10.187, 15.87], [0.662, 4.678, 17.82], [7.652, 7.72, 20.136], [3.316, 5.148, 18.265], [0.745, 9.05, 22.745], [9.019, 2.62, 18.322], [0.743, 5.553, 22.751], [5.07, 4.981, 17.192], [10.047, 0.553, 20.887], [2.217, 2.053, 24.13], [4.718, 1.521, 15.962], [8.759, 3.801, 24.506], [8.72, 2.058, 22.542], [2.174, 10.424, 20.474], [7.096, 5.062, 17.101], [3.472, 2.059, 22.546], [5.237, 7.007, 17.586], [10.13, 3.802, 23.035], [1.596, 1.944, 20.742], [2.67, 6.52, 12.502], [0.552, 1.148, 15.449], [8.895, 2.273, 20.193], [5.995, 9.051, 22.742], [4.26, 7.244, 20.836], [10.475, 3.29, 20.852], [3.471, 9.05, 22.549], [3.508, 3.802, 24.504], [8.717, 5.551, 22.549], [2.216, 5.551, 24.134], [3.796, 9.162, 20.415], [1.77, 0.021, 14.111], [1.198, 9.942, 18.617], [2.216, 9.051, 24.133], [4.688, 8.882, 17.286], [8.759, 0.305, 24.496], [8.757, 7.302, 24.508], [7.465, 9.05, 24.13], [5.377, 0.347, 17.542], [10.133, 0.302, 23.029], [6.318, 3.801, 24.555], [3.467, 5.551, 22.548], [7.467, 2.053, 24.126], [3.507, 7.301, 24.503], [4.883, 0.303, 23.031], [6.32, 0.304, 24.556], [1.067, 3.8, 24.562], [3.333, 5.501, 20.273], [7.465, 5.551, 24.133], [10.188, 8.873, 19.32], [8.66, 9.334, 20.421], [1.07, 0.303, 24.556], [1.067, 7.304, 24.565], [6.317, 7.303, 24.558], [1.272, 2.776, 16.136], [4.868, 0.379, 20.844], [2.446, 3.539, 19.988], [4.879, 3.802, 23.03], [8.719, 9.048, 22.547], [9.176, 6.142, 18.398], [3.014, 8.965, 18.453], [0.745, 2.054, 22.742], [4.88, 7.3, 23.032], [1.491, 6.42, 19.94], [7.252, 6.753, 18.45], [0.032, 5.722, 14.989], [5.783, 2.354, 19.0], [6.078, 3.745, 20.03], [5.82, 5.297, 19.248], [4.922, 5.501, 15.336], [3.996, 3.116, 16.867], [4.227, 1.679, 14.05], [7.421, 8.324, 17.139], [9.116, 1.421, 15.623], [1.389, 1.578, 18.719], [5.48, 9.199, 19.21], [7.594, 3.655, 20.767], [0.376, 7.317, 15.605], [0.425, 6.269, 18.556], [7.781, 3.066, 11.378], [3.013, 9.146, 14.533], [8.641, 3.846, 13.826], [1.757, 7.953, 14.759], [0.521, 9.174, 10.67], [0.893, 7.433, 17.298], [5.87, 0.56, 19.306], [0.218, 4.427, 13.006], [0.815, 10.235, 16.744], [9.063, 4.014, 16.602], [4.661, 3.956, 21.001]]}, "structure_after_r2SCAN": {"cell_angstrom": [10.5, 10.5, 30.0], "elements": "Si Si O O Si O O Si O Si Si Si O O O O Si Si O O O O Si O O O O O Si O Si O O O O O Si O Si O Si O O O O O O O O O Si O Si Si Si Si O Si O O O O O Si Si O O O O O O Si O Hf O Hf O O O O O O O O O Hf O Hf Hf O O O O O O Hf Hf O Hf Hf O O O O O O Hf Hf O Hf Hf Hf O O Hf O Hf O O Hf O Hf O O Hf Hf O Hf O O O O O O Hf O O O O Hf O Hf O O Ge O O O O O O O O O Ge Ge O Ge O O Ge O Ge Pr O Pr O", "tags": "01100001000110100010110101011010010101101011100000010111000111101101010122212111112121121221121211112112222111212221222222221211222111221122111111111111111111111111111", "positions_angstrom": [[4.136, 7.156, 6.634], [7.622, 0.604, 15.019], [9.454, 4.814, 11.202], [8.192, 3.64, 8.952], [0.783, 10.255, 6.286], [3.46, 0.611, 9.318], [5.888, 6.121, 8.852], [3.178, 7.737, 11.773], [10.328, 5.417, 8.231], [1.398, 2.364, 6.779], [1.23, 7.497, 6.205], [5.316, 6.423, 14.736], [7.361, 9.511, 15.168], [1.045, 3.868, 6.355], [2.468, 2.981, 10.157], [9.166, 0.664, 9.151], [3.33, 0.616, 7.71], [4.938, 7.411, 9.249], [3.54, 8.75, 12.981], [4.761, 0.127, 7.171], [5.969, 3.148, 13.286], [4.374, 7.662, 15.324], [5.347, 4.935, 7.83], [4.484, 1.924, 11.539], [4.253, 4.158, 8.74], [2.038, 8.315, 10.81], [7.31, 9.97, 7.387], [1.845, 5.63, 9.63], [7.754, 8.02, 15.719], [4.71, 5.647, 6.515], [8.853, 3.528, 10.465], [0.608, 2.029, 8.16], [0.932, 1.259, 5.65], [0.924, 0.024, 9.723], [3.703, 7.352, 8.193], [4.079, 4.869, 10.995], [5.804, 9.42, 7.455], [3.426, 3.812, 13.21], [1.143, 0.45, 12.818], [8.168, 1.87, 7.005], [0.044, 1.357, 9.482], [9.794, 10.191, 6.882], [6.491, 1.457, 15.807], [7.565, 1.05, 13.458], [5.073, 6.068, 13.168], [0.265, 6.257, 5.762], [1.03, 7.616, 7.834], [5.348, 8.243, 6.387], [2.071, 10.156, 7.304], [5.714, 8.797, 8.959], [7.937, 3.423, 7.379], [10.195, 2.492, 10.564], [8.584, 0.428, 7.629], [3.195, 1.585, 10.619], [3.025, 4.511, 9.796], [3.846, 5.236, 12.523], [6.418, 3.913, 7.202], [10.377, 4.962, 6.668], [2.784, 7.264, 5.777], [4.442, 7.509, 10.784], [9.339, 7.818, 15.459], [6.855, 6.92, 14.897], [0.427, 1.694, 13.547], [0.256, 6.779, 8.999], [4.496, 2.53, 13.065], [2.23, 0.866, 11.729], [2.973, 2.084, 7.081], [10.06, 7.788, 10.028], [0.846, 8.879, 5.435], [0.062, 9.869, 12.18], [8.918, 4.305, 6.424], [7.492, 2.639, 13.028], [3.317, -0.267, 24.699], [9.937, 6.73, 23.236], [5.803, 1.481, 22.936], [2.061, 2.883, 18.128], [5.801, 4.98, 22.943], [7.418, -0.108, 19.997], [3.503, 9.793, 15.984], [0.578, 4.171, 17.977], [7.561, 7.18, 20.265], [3.235, 4.632, 18.522], [0.552, 8.479, 22.944], [8.846, 2.151, 18.517], [0.549, 4.981, 22.949], [4.963, 4.535, 17.333], [9.874, -0.006, 21.084], [2.024, 1.481, 24.328], [4.6, 1.084, 16.093], [8.565, 3.229, 24.704], [8.526, 1.486, 22.74], [1.996, 9.857, 20.665], [6.98, 4.611, 17.152], [3.279, 1.488, 22.744], [5.126, 6.548, 17.742], [9.936, 3.23, 23.233], [1.442, 1.397, 20.961], [2.627, 6.332, 12.472], [0.461, 0.692, 15.58], [8.72, 1.723, 20.369], [5.802, 8.48, 22.94], [4.081, 6.691, 21.024], [10.305, 2.717, 21.058], [3.277, 8.478, 22.747], [3.315, 3.23, 24.702], [8.523, 4.98, 22.748], [2.023, 4.979, 24.332], [3.624, 8.609, 20.584], [1.695, -0.32, 14.173], [1.052, 9.454, 18.771], [2.023, 8.479, 24.331], [4.516, 8.416, 17.434], [8.566, -0.267, 24.694], [8.564, 6.73, 24.706], [7.272, 8.479, 24.328], [5.216, -0.129, 17.702], [9.94, -0.269, 23.227], [6.124, 3.229, 24.754], [3.274, 4.98, 22.746], [7.274, 1.481, 24.324], [3.314, 6.73, 24.701], [4.69, -0.269, 23.23], [6.126, -0.268, 24.754], [0.874, 3.229, 24.76], [3.093, 4.969, 20.514], [7.272, 4.979, 24.331], [10.031, 8.378, 19.435], [8.525, 8.808, 20.588], [0.877, -0.269, 24.754], [0.874, 6.732, 24.764], [6.124, 6.731, 24.756], [1.201, 2.232, 16.381], [4.7, -0.192, 21.038], [2.267, 3.021, 20.231], [4.686, 3.23, 23.228], [8.526, 8.476, 22.746], [9.068, 5.635, 18.437], [2.855, 8.474, 18.605], [0.552, 1.482, 22.94], [4.687, 6.728, 23.23], [1.285, 5.917, 20.114], [7.148, 6.277, 18.553], [-0.002, 5.268, 15.148], [5.596, 1.809, 19.243], [5.936, 3.236, 20.208], [5.824, 4.753, 19.35], [4.797, 5.094, 15.474], [3.91, 2.644, 17.067], [4.099, 1.469, 14.199], [7.324, 7.899, 17.277], [9.029, 1.064, 15.686], [1.289, 1.063, 18.932], [5.315, 8.676, 19.359], [7.418, 3.064, 21.007], [0.307, 6.876, 15.739], [0.303, 5.777, 18.67], [7.773, 2.781, 11.434], [2.911, 8.76, 14.63], [8.551, 3.456, 13.944], [1.641, 7.577, 14.856], [0.549, 9.138, 10.68], [0.828, 6.94, 17.432], [5.702, 0.025, 19.488], [0.062, 4.106, 13.108], [0.685, 9.786, 16.887], [8.979, 3.54, 16.756], [4.524, 3.479, 21.179]]}, "notes_on_the_results": {"known_limit": "Where our DFT code holds a lanthanide's 4f shell in the core, it uses pslibrary's PAW files with an added f projector. That projector was set by agreement with VASP, so a repeat in VASP isn't wholly independent. "}, "run_times": ["melt and quench of 2 cells with the learned potential PET-MAD, 64 runs (167 atoms): 2,354 to 7,652 s each on 4 vCPUs (AMD EPYC, Intel Xeon).", "r²SCAN relaxation in our DFT code, 128 runs (167 atoms): 115 to 1,089 s each on 16 vCPUs (AMD EPYC, Intel Xeon).", "HSE06 single point in our DFT code, 4 runs (167 atoms): 449 to 905 s each on 16 vCPUs (AMD EPYC, Intel Xeon)."]}